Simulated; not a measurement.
{"formula": "Nd2GeO5", "space_group": "P2_1/c", "property": "orbital make-up of the electronic states", "method": {"name": "r²SCAN, with Löwdin's projections of the states", "program": "our DFT code", "known_error": "In our tests on 61 crystals, our DFT code and VASP agreed within 0.05 eV on a centre and 1 point on a share nine times in ten, but another choice of orbitals often changes a share by 10 to 60% of itself, and typically moves a centre by 0.1 eV, or by 0.3 for an early metal's d and 0.7 for a metal's p."}, "notes": ["Our DFT code projects the states on free atoms' orbitals, made orthogonal by Löwdin's method, and our own script averages over energy, so counts and shares are approximate.", "A shell's centre is the mean energy of the middle 80% of its filled states, over all its element's atoms, and its marks are the means around their 10% and 90% points. Its count includes its share of the bonds, so a formally empty shell has one too.", "What a shell has below the lowest energy that is counted, as in the 2s bands of N, O and F, is left out, so its count can be short.", "Energies are from the valence-band top, and states are counted down to −12 eV, or −17 for Ge 4s. A shell may have gaps between its marks, so its centre is a mean and needn't be a level. Weight in a distant band can pull a mark far out, and the centre too.", "The shares of the highest filled and the lowest empty state are means over any states that are degenerate with them. Those within 0.3 eV can differ, since a flatter band nearby can outweigh that state.", "The d shell of Nd is wide enough to take in part of the neighbours' states, so its weight in the filled states can be too high.", "The remaining notes are on the crystal's structure and ground state.", "Nd is calculated as trivalent, with its 4f electrons held in the core, so their moment and levels are left out. Its PAW file is pslibrary's, regenerated with an added f projector that was set by agreement with VASP.", "The gap in r²SCAN is usually too narrow, but the 4f levels that are left out, above all Pr's and Tb's, can really lie inside a wide gap, and make the real one narrower still."], "caution": "Some of these results are doubtful; see the notes after them.", "values": {"filled_shells": {"Nd 5d": {"electrons_per_atom": 1.2, "centre_eV": -2.18, "lower_mark_eV": -4.1, "upper_mark_eV": -0.8}, "Ge 4s": {"electrons_per_atom": 0.6, "centre_eV": -6.48, "lower_mark_eV": -11.8, "upper_mark_eV": -5.6}, "Ge 4p": {"electrons_per_atom": 1.0, "centre_eV": -3.59, "lower_mark_eV": -4.1, "upper_mark_eV": -2.1}, "O 2p": {"electrons_per_atom": 4.9, "centre_eV": -1.74, "lower_mark_eV": -4.2, "upper_mark_eV": -0.4}}, "shares_within_0.3_eV_of_the_valence_band_top_percent": {"O 2p": 95, "Nd 5d": 2, "Ge 4p": 1, "the rest": 3}, "shares_within_0.3_eV_of_the_conduction_band_bottom_percent": {"Ge 4s": 12, "Nd 5d": 12, "O 2p": 10, "Ge 4p": 2, "the rest": 64}, "shares_of_the_highest_filled_state_percent": {"O 2p": 97, "Nd 5d": 1, "the rest": 3}, "shares_of_the_lowest_empty_state_percent": {"Ge 4s": 12, "Nd 5d": 9, "O 2p": 8, "Ge 4p": 1, "the rest": 70}}, "structure": {"cell": {"a": 9.501, "b": 7.269, "c": 7.015, "beta": 106.45}, "sites": [["Nd", "4e", 0.0256, 0.1268, 0.2328], ["Nd", "4e", 0.3759, 0.1378, 0.0656], ["Ge", "4e", 0.3001, 0.5894, 0.0313], ["O", "4e", 0.1103, 0.6329, 0.9919], ["O", "4e", 0.1139, 0.1177, 0.9429], ["O", "4e", 0.2892, 0.081, 0.344], ["O", "4e", 0.3848, 0.0508, 0.7341], ["O", "4e", 0.3943, 0.7128, 0.5154]], "relaxed_in": "r²SCAN", "starting_structure": "a calculated one from the Materials Project"}, "ground_state": {"method": "r²SCAN", "program": "our DFT code", "energy_above_hull_meV_per_atom": 0, "magnetic_order_without_4f_moments": "none"}, "notes_on_the_results": {"notes": ["The rest of the states lies in shells that aren't named, such as most elements' outer s, or in no orbital, as between the atoms. At the conduction-band bottom it is so large that the named shells are a poor description. Most metals' empty p shells aren't projected on, so their neighbours' counts and shares take in part of that weight.", "The remaining notes are on the crystal's structure and ground state.", "Learned potentials relaxed some other structures of this formula and put them higher, and DFT didn't calculate them, so one may still be lower."]}, "run_times": {"this_property": ["Our DFT code, r²SCAN single point with density of states (32 atoms, 48 k-points, 432-point k-mesh for the density of states): 1.9 min on 16 vCPUs (AMD EPYC)."]}}